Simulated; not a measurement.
{"formula": "NaSbS2", "space_group": "C2/c", "property": "relaxed structure and ground state", "method": {"name": "r²SCAN0", "program": "dft", "in_general": "The crystal is relaxed with density functional theory in a plane-wave PAW code, using r²SCAN0, a hybrid of r²SCAN with a quarter of exact exchange, with spin. DFT starts from a learned potential's guess (PET-MAD or PET-OMat) where that lies near the starting structure, and from the starting structure too where the guess goes far. A few collinear magnetic orders are tried wherever a moment survives, and the relaxation keeps the starting symmetry unless such an order lowers it. All this is at 0 K, for perfectly ordered crystals, without zero-point energy, spin–orbit coupling, a Hubbard U or long-range dispersion forces. Here r²SCAN relaxes each crystal first and searches its magnetic orders. r²SCAN0 then relaxes it again on a coarser k-mesh, and its energy is corrected to the usual mesh by the change that r²SCAN shows between the two. In HSE06, where we tested it, that leaves an error of about 2 meV per atom in an insulator, and up to 20 in a metal. Where both functionals give a crystal no moments and a gap of over 0.15 eV, and r²SCAN shows that the coarser mesh displaces its structure, that is corrected in the same way.", "caveats": ["It was published in P-1, but has C2/c within 0.1 Å."]}, "structure": {"cell": {"a": 8.316, "b": 8.358, "c": 6.82, "beta": 124.87}, "sites": [["Na", "4e", 0, 0.1357, 0.25], ["Sb", "4e", 0, 0.6021, 0.25], ["S", "8f", 0.2185, 0.4154, 0.2414]], "relaxed_in": "r²SCAN0", "starting_structure": "a measured one from the Crystallography Open Database", "before_relaxation": {"space_group": "P-1", "cell": {"a": 5.825, "b": 5.828, "c": 6.833, "alpha": 113.46, "beta": 113.48, "gamma": 90.07}, "sites": [["Na", "2i", 0.1338, 0.3684, 0.2495], ["Sb", "2i", 0.3972, 0.1027, 0.75], ["S", "2i", 0.1907, 0.8681, 0.2594], ["S", "2i", 0.3681, 0.6909, 0.7601]]}}, "values": {"volume_Å3_per_atom": 24.31, "density_g_per_cm3": 3.57, "formation_energy_eV_per_atom": -0.819, "band_gap_eV": 2.45, "least_direct_gap_eV": 2.45, "magnetic_order": "none"}, "measured": ["Measured at an unlisted temperature, in space group P-1: a = 5.825 Å, b = 5.828 Å, c = 6.833 Å, α = 113.46°, β = 113.48° and γ = 90.07° (Zhurnal Strukturnoi Khimii 20, 148, 1979; COD 1530128). The relaxed volume is 1.5% larger. The relaxed crystal is more symmetric than the measured one: its cell's shape differs by strains of up to 1.4%, and its atoms are displaced by up to 0.04 Å."], "notes_on_the_results": {"notes": ["Relaxed NaSbS₂: space group C2/c, 8 atoms in the primitive cell, 24.31 Å³ per atom, 3.57 g/cm³", "The crystal began in space group P-1 with 8 atoms in the primitive cell, and ended within 0.03 Å of this higher symmetry.", "Neighbours: Na has 6 S (2 at 2.90, 2 at 2.95 and 2 at 2.98 Å) [NaS₆ octahedron, angles 77 to 103°]. Sb has 4 S (2 at 2.42 and 2 at 2.76 Å, the nearest two 100° apart) [SbS₄, all to one side, with angles of 85, 91, 100 and 174°]. S has 2 Sb at 2.42 and 2.76 Å and 3 Na (1 at 2.90, 1 at 2.95 and 1 at 2.98 Å). The shortest Sb–Sb distance is 3.81 Å and Na–Sb 3.90 Å.", "Formation energy: −0.819 eV per atom, from bcc Na (space group Im-3m), rhombohedral Sb (space group R-3m) and orthorhombic S₈ (space group Fddd).", "Magnetism: no moments.", "r²SCAN had relaxed the crystal to 24.36 Å³ per atom.", "The first relaxation, in r²SCAN, removed the written distortion, so r²SCAN0 began without it.", "Band gap (r²SCAN0): 2.45 eV, direct, at the zone-boundary point k = (0, 1, 0). On this structure r²SCAN's gap is 1.32 eV, and direct. Here k is in the reciprocal axes of the conventional cell."]}, "run_times": {"this_calculation": ["r²SCAN single point, 2 runs (8 atoms): 6 s (36 k-points) and 23 s (4×4×4 k-mesh, spin-polarised) on 4 vCPUs.", "r²SCAN single point (8 atoms, 288 k-points): 7 s on 16 vCPUs (AMD EPYC).", "r²SCAN relaxation, 2 runs (8 atoms, 9 steps): 11 s (4×4×4 k-mesh) and 2.1 min (240 k-points) on 4 vCPUs (AMD EPYC).", "r²SCAN0 relaxation (8 atoms, 36 k-points, 6 steps): 25 s on 16 vCPUs (AMD EPYC).", "r²SCAN single point with band energies (8 atoms, 4×4×4 k-mesh, bands at 196 k-points): 31 s on 16 vCPUs (Intel Xeon).", "r²SCAN single point with band energies, 4 runs (8 atoms, 4×4×4 k-mesh): from 6 s (bands at 15 k-points) to 19 s (bands at 38 k-points) on 4 vCPUs, summing to 37 s.", "r²SCAN0 single point with band energies (8 atoms, 100 k-points, bands at 2 k-points): 20 s on 16 vCPUs (AMD EPYC).", "Together these used 36 vCPU-minutes."]}}